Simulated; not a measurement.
{"formula": "ZrGe", "space_group": "Pnma", "property": "electric field gradients and quadrupole couplings", "method": {"name": "r²SCAN", "program": "dft", "known_error": "In our tests on 74 crystals, 83 quadrupole couplings of various elements lay typically 10% from the measured ones, and within 25% four times in five, though small ones can be far off."}, "notes": ["The gradients are for atoms at rest. Vzz is the tensor's principal value of largest size. A coupling is the size of eQVzz/h, for the isotope's tabulated quadrupole moment Q (Stone, IAEA, INDC(NDS)-0833, 2021)."], "caution": "Some of these results are doubtful; see the notes after them.", "structure": {"cell": {"a": 7.102, "b": 3.916, "c": 5.408}, "sites": [["Zr", "4c", 0.1773, 0.25, 0.1314], ["Ge", "4c", 0.0476, 0.25, 0.6532]], "relaxed_in": "r²SCAN", "starting_structure": "a calculated one from the Materials Project"}, "values": {"sites": {"Zr": {"Vzz_1e21_V_per_m2": -1.65, "asymmetry": 0.62, "isotope": "91Zr", "quadrupole_coupling_size_MHz": 7.01, "highest_NQR_line_MHz": 1.97}, "Ge": {"Vzz_1e21_V_per_m2": -6.86, "asymmetry": 0.6, "Vzz_axis": "at 85° to its shortest bond (to Ge)", "isotope": "73Ge", "quadrupole_coupling_size_MHz": 32.5, "highest_NQR_line_MHz": 5.26}}}, "ground_state": {"method": "r²SCAN", "program": "dft", "energy_above_hull_meV_per_atom": 0, "magnetic_order": "none"}, "notes_on_the_results": {"notes": ["By Löwdin's projections, Ge's p orbital along the axis of Vzz holds 1.11 electrons, and the two across it 0.96 each on average. These counts move charge from anions to cations, so they compare only between sites with like neighbours, and to about 0.03 electron. So small an imbalance says little about the gradient.", "At Zr, a coarser mesh of k-points may change the gradient by up to a quarter, or by 0.04 × 10²¹ V/m² where it is small."]}, "run_times": {"this_property": ["r²SCAN single point with electric field gradients, 2 runs (8 atoms): 10 s (2,640 k-points) and 11 s (1,260 k-points) on 16 vCPUs.", "r²SCAN single point (8 atoms, 600 k-points): 15 s on 4 vCPUs (AMD EPYC).", "Together these used 6.6 vCPU-minutes."]}}